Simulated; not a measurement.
{"formula": "Ba2Sr3LaTe6", "space_group": "C2/m", "property": "electric field gradients and quadrupole couplings", "method": {"name": "r²SCAN+rVV10", "program": "dft", "known_error": "In our tests on 74 crystals, 83 quadrupole couplings of various elements lay typically 10% from the measured ones, and within 25% four times in five, though small ones can be far off."}, "notes": ["The gradients are for atoms at rest. Vzz is the tensor's principal value of largest size. A coupling is the size of eQVzz/h, for the isotope's tabulated quadrupole moment Q (Stone, IAEA, INDC(NDS)-0833, 2021). A site's number counts its element's sites in the structure's order.", "Spin–orbit coupling is left out, which can move the gradients at and beside Te. In our tests it moved some heavy elements' by next to nothing, and Bi's in Bi₂Se₃ by over half."], "caution": "Some of these results are doubtful; see the notes after them.", "structure": {"cell": {"a": 20.732, "b": 4.74, "c": 9.562, "beta": 103.12}, "sites": [["Ba", "4i", 0.3339, 0, 0.1657], ["Sr", "2a", 0, 0, 0], ["Sr", "4i", 0.3319, 0, 0.6653], ["La", "2c", 0, 0, 0.5], ["Te", "4i", 0.1632, 0, 0.5727], ["Te", "4i", 0.1632, 0, 0.0927], ["Te", "4i", 0.4964, 0, 0.7408]], "relaxed_in": "r²SCAN+rVV10", "starting_structure": "a calculated one from the Alexandria database"}, "values": {"sites": {"Ba": {"Vzz_1e21_V_per_m2": -0.83, "asymmetry": 0.41, "isotope": "137Ba", "quadrupole_coupling_size_MHz": 4.75, "highest_NQR_line_MHz": 2.44}, "Sr1": {"Vzz_1e21_V_per_m2": -3.21, "asymmetry": 0.14, "isotope": "87Sr", "quadrupole_coupling_size_MHz": 23.7, "highest_NQR_line_MHz": 3.94}, "Sr2": {"Vzz_1e21_V_per_m2": 1.74, "asymmetry": 0.24, "isotope": "87Sr", "quadrupole_coupling_size_MHz": 12.8, "highest_NQR_line_MHz": 2.13}, "La": {"Vzz_1e21_V_per_m2": -0.86, "asymmetry": 0.3, "Vzz_axis": "at 35° to its shortest bond (to Te)", "isotope": "139La", "quadrupole_coupling_size_MHz": 4.28, "highest_NQR_line_MHz": 0.908}, "Te1": {"Vzz_1e21_V_per_m2": 4.91, "asymmetry": 0.02}, "Te2": {"Vzz_1e21_V_per_m2": 1.65, "asymmetry": 0.47}, "Te3": {"Vzz_1e21_V_per_m2": -5.45, "asymmetry": 0.01}}}, "ground_state": {"method": "r²SCAN+rVV10", "program": "dft", "energy_above_hull_meV_per_atom": 34, "magnetic_order": "none"}, "notes_on_the_results": {"notes": ["At La, a coarser mesh of k-points changes the gradient by 12%.", "At Ba, Sr1, Sr2, Te1, Te2 and Te3, a coarser mesh of k-points may change the gradient by up to a quarter, or by 0.04 × 10²¹ V/m² where it is small.", "The remaining notes are on the crystal's structure and ground state.", "The ground state's Fermi level lies about 0.6 eV above a gap of about 1.7 eV, with 1 electron between them for every 12 atoms."]}, "run_times": {"this_property": ["r²SCAN+rVV10 single point with electric field gradients, 2 runs (12 atoms): 21 s (240 k-points) and 35 s (450 k-points) on 16 vCPUs (AMD EPYC)."]}}